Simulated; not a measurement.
{"property": "formation energy and charge levels of a defect in a 2D semiconductor or insulator", "host": "monolayer MoS₂ (2H)", "formula": "MoS2", "defect": "Au on a site of S", "symbol": "Au_S", "series": ["Atoms on a site of S, in monolayer MoS₂, with what is put in changing", "Monolayers with Au on the site of an anion, with the host changing", "Au_S in monolayer MoS₂, with the biaxial strain changing"], "method": "Plane-wave PAW DFT in our DFT code, on a free-standing monolayer that repeats only in its plane, with no symmetry and no vibrations. r²SCAN+rVV10 made 55 rough relaxations in a cell of 48 sites at one k-point, from different sites, remade bonds, random moves and net spins, and from the lowest neutral shapes among 120 relaxations in the learned potential PET-MAD and in another. r²SCAN+rVV10 relaxed the lowest few at each charge in the main cell of 108 sites at Γ, and HSE06, which has no dispersion here, relaxed the lowest few of those, and each charge's shape at the next. r²SCAN+rVV10 also tried HSE06's lowest. rev-vdW-DF2 relaxed only r²SCAN+rVV10's lowest, or failing that HSE06's. Each of these three functionals has its own lattice, which is held. Forces were brought under 0.025 eV/Å. The charges from −2 to +2 were tried. The screened hybrid is a single point on HSE06's structure. It is r²SCAN with a share of exact exchange that follows the sheet's calculated screening, from 6% at short range to 100% at long range. Spin–orbit coupling is only in the values that name it, which are single points with any moment along the normal. Each listed charge's lowest state in the main cell was tested by our DFT code's search for lower electronic states. A charged cell is corrected to a lone defect by our own form of the dielectric-slab correction (after Komsa and others, Phys. Rev. X 4, 031044), with r²SCAN+rVV10's static polarisabilities and the far atoms' potentials.", "lab_check_and_known_error": "This kind missed its lab check for levels, sites and ionisation energies, and passed it for the type of doping. The levels were measured by tunnelling in Mo and W dichalcogenides on substrates, while these sheets are free, and are themselves uncertain by 0.1 to 0.35 eV. With spin–orbit shifts added, HSE06's one-electron levels missed 21 measured depths by 0.30 eV on average (14% of the gap, against a mark of 10%), mostly by being shallower, and ordered 87% of clearly different pairs rightly. Its charge transition levels missed 12 by 0.29 eV (15%), the screened hybrid's by 0.27 (14%), and both ordered only 55% rightly. HSE06 had the measured type of doping in 24 of 26 cases, and the site, shape or spin in 10 of 14, some of them measured on thicker crystals, and two hosts' ionisation energies missed by 3% on average. Before doubtful measurements were set aside those were 25 of 29, 10 of 15 and, for three hosts, 6%. No formation energy was checked against a measurement. In r²SCAN+rVV10, and mostly in Mo and W dichalcogenides, a cell about twice as large moved formation energies and levels by 0.02 eV on average (under 1% of the mean energy or gap), though a shallow carrier's can move by 0.2. In that functional VASP repeated 49 formation energies to 0.02 eV on average (0.7% of their mean size), and 99 levels to under 0.01 eV (0.3% of the gap). In 59 cases from across this kind, a search with three times the starts found an HSE06 state that was over 0.1 eV lower (4% of a typical gap) at 10 of 195 charges, by up to 0.85 eV, though at none in a Mo or W dichalcogenide.", "definitions": "A defect counts as named while its guests stay near their sites and no other atom leaves its own by most of a bond. Other defects of the same atoms, such as swaps, weren't searched in full. Charge transition levels are thermodynamic, between the lowest shapes and spins found at each charge, and include the weakly screened energy of charging a sheet in vacuum. Of the band gaps, only the screened hybrid's and G₀W₀'s have that energy too, so a level just beyond another method's edge (a negative depth) can be inside a free sheet's gap. The screened hybrid's depths can be a few tenths of an eV too large, as its gap is mostly wider than G₀W₀'s and lacks spin–orbit coupling. A substrate or a dielectric would narrow the gap, and make donors and acceptors shallower. A carrier spreads over the cell if its mean weight on the outer half of the atoms is over 60% of that on all. A charge that is only such a carrier isn't counted, and a method that doesn't hold a charge has no value for its levels. A defect that is positive at mid-gap acts as a donor, and one that is negative as an acceptor, while a neutral one may still be a deep trap. There two charges are given where a level lies within 0.1 eV, and a neutral defect's spread carrier counts as given up. The screening length is 2π times the in-plane polarisability. One-electron levels are Kohn–Sham eigenvalues above that method's valence band, aligned by the far atoms with no charge correction. They're among the ten bands on either side of the last filled one, less those that spread over the cell. Without spin or spin–orbit coupling each holds two electrons. HSE06's solid reservoirs have r²SCAN+rVV10's cells, which are scaled to its own minimum unless they hold layers, chains or molecules. In a limit that is rich in one of the host's elements, the monolayer sets the other's, and no further compound is considered. A method in which the monolayer is unstable against its elements has no such limits. Heights count from the bent sheet, and nearest atoms are in Å from the defect's middle, with z along the normal. Moments are Hirshfeld's. A small v is a vacancy.", "notes": ["At the charge +2, r²SCAN+rVV10 didn't hold a further hole at the defect.", "In HSE06 the level to the charge -2 lies well inside the conduction band, and isn't listed."], "host_values": {"lattice_constants_Å": {"HSE06": [3.15], "r²SCAN+rVV10": [3.172], "rev-vdW-DF2": [3.17]}, "bonds_in_HSE06_Å": {"Mo–S": [2.39]}, "band_gap_eV": {"HSE06": 2.22, "screened hybrid": 2.75, "r²SCAN+rVV10": 1.77, "rev-vdW-DF2": 1.73, "r²SCAN+rVV10 with spin–orbit coupling": 1.73, "G₀W₀ from r²SCAN, on HSE06's structure": 2.49}, "valence_band_from_the_vacuum_eV": {"HSE06": -6.38, "screened hybrid": -6.66, "r²SCAN+rVV10": -6.16, "rev-vdW-DF2": -6.16, "r²SCAN+rVV10 with spin–orbit coupling": -6.12}, "static_screening_length_in_r²SCAN+rVV10_Å": 42.2, "formation_energy_eV_per_formula_unit": {"HSE06": -2.92, "r²SCAN+rVV10": -2.78, "rev-vdW-DF2": -2.68}}, "formation_energy_when_neutral_eV": {"from fcc Au and α-S": {"HSE06": 3.36, "r²SCAN+rVV10": 3.55, "rev-vdW-DF2": 3.34}, "on the two limits": "They are lower bounds, since a guest's own compounds with the host's elements may form first, which can raise them by several eV.", "Mo-rich, with Au from fcc Au": {"HSE06": 1.9, "r²SCAN+rVV10": 2.16, "rev-vdW-DF2": 2.0}, "S-rich, with Au from fcc Au": {"HSE06": 3.36, "r²SCAN+rVV10": 3.55, "rev-vdW-DF2": 3.34}}, "charge_with_the_Fermi_level_at_mid_gap": {"HSE06": "0", "screened hybrid": "0", "r²SCAN+rVV10": "0", "rev-vdW-DF2": "0"}, "charges_stable_within_the_gap": {"HSE06": [1, 0, -1], "screened hybrid": [1, 0, -1]}, "charge_transition_levels": [{"transition": "(+1/0)", "from_the_vacuum_eV": {"HSE06": -5.45, "screened hybrid": -5.44, "r²SCAN+rVV10": -5.45, "rev-vdW-DF2": -5.46, "r²SCAN+rVV10 with spin–orbit coupling": -5.47}, "above_the_valence_band_eV": {"HSE06": 0.93, "screened hybrid": 1.22, "r²SCAN+rVV10": 0.71, "rev-vdW-DF2": 0.7, "r²SCAN+rVV10 with spin–orbit coupling": 0.66}, "below_the_conduction_band_eV": {"HSE06": 1.29, "screened hybrid": 1.53, "r²SCAN+rVV10": 1.06, "rev-vdW-DF2": 1.03, "r²SCAN+rVV10 with spin–orbit coupling": 1.07}}, {"transition": "(0/-1)", "from_the_vacuum_eV": {"HSE06": -4.53, "screened hybrid": -4.49, "r²SCAN+rVV10": -4.52, "rev-vdW-DF2": -4.5, "r²SCAN+rVV10 with spin–orbit coupling": -4.52}, "above_the_valence_band_eV": {"HSE06": 1.85, "screened hybrid": 2.17, "r²SCAN+rVV10": 1.64, "rev-vdW-DF2": 1.66, "r²SCAN+rVV10 with spin–orbit coupling": 1.61}, "below_the_conduction_band_eV": {"HSE06": 0.37, "screened hybrid": 0.59, "r²SCAN+rVV10": 0.13, "rev-vdW-DF2": 0.07, "r²SCAN+rVV10 with spin–orbit coupling": 0.12}}], "agreement_of_the_methods": "HSE06, r²SCAN+rVV10 and rev-vdW-DF2 agree on the sign of the formation energy from the elements, and span 0.21 eV, or 6% of the largest. HSE06, screened hybrid, r²SCAN+rVV10 and rev-vdW-DF2 agree on its charge at mid-gap. From the vacuum, the 4 functionals' (+1/0) levels span 0.02 eV, or 1% of HSE06's gap. From the vacuum, the 4 functionals' (0/-1) levels span 0.04 eV, or 2% of HSE06's gap.", "states": [{"charge": 1, "method": "HSE06", "net_spin_μB": 0, "structure": "One Au lies 0.48 Å outwards from a site of S, with 3 Mo at 2.74 Å.", "Bader_charges_e": ["Au -0.13"], "one_electron_levels_in_the_gap_eV": {"HSE06": ["1.58 (×2): empty, 62% on Mo, 27% on S, 11% on Au"], "r²SCAN+rVV10 with spin–orbit coupling": ["1.00 (×2): empty", "1.10 (×2): empty"]}, "charge_correction_eV": 0.82, "nearest_atoms": ["Au 0.00 0.00 2.03", "Mo 0.00 -1.83 -0.01", "Mo 1.58 0.91 -0.01", "Mo -1.59 0.91 -0.02", "S 0.00 0.00 -1.52", "S 3.13 0.00 1.54", "S 1.57 -2.71 1.54", "S 1.56 2.71 1.54", "S -3.13 0.00 1.54", "S -1.57 -2.71 1.54", "S -1.57 2.71 1.54"]}, {"charge": 0, "method": "HSE06", "net_spin_μB": 1, "structure": "One Au lies 0.46 Å outwards from a site of S, with 3 Mo at 2.73 (×2) and 2.79 Å.", "largest_moments_μB": ["Mo 0.51", "Mo 0.27", "Au 0.08", "Mo -0.06"], "Bader_charges_e": ["Au -0.17"], "one_electron_levels_in_the_gap_eV": {"HSE06": ["0.96: up, filled, 62% on Mo, 27% on S, 11% on Au", "1.79: up, empty, 64% on Mo, 25% on S, 11% on Au", "1.94: down, empty, 64% on Mo, 26% on S, 10% on Au", "2.07: down, empty, 63% on Mo, 28% on S, 10% on Au"], "r²SCAN+rVV10 with spin–orbit coupling": ["0.98: filled", "1.28: empty", "1.38: empty", "1.52: empty"]}, "nearest_atoms": ["Au 0.00 0.00 2.00", "Mo 0.01 -1.83 0.00", "Mo 1.61 0.87 -0.02", "Mo -1.64 0.90 -0.06", "S 0.00 -0.01 -1.52", "S -1.57 -2.71 1.54", "S 1.56 2.68 1.54", "S -1.58 2.69 1.52", "S 1.58 -2.72 1.55", "S -3.15 -0.01 1.53", "S 3.15 -0.03 1.55"]}, {"charge": -1, "method": "HSE06", "net_spin_μB": 2, "structure": "One Au lies 0.44 Å outwards from a site of S, with 3 Mo at 2.75 Å.", "largest_moments_μB": ["Mo 0.57", "Mo 0.57", "Mo 0.57", "Au 0.17", "Mo -0.08", "Mo -0.08", "Mo -0.08"], "Bader_charges_e": ["Au -0.21"], "one_electron_levels_in_the_gap_eV": {"HSE06": ["1.17 (×2): up, filled, 63% on Mo, 26% on S, 11% on Au", "0.08: down, filled, 59% on Mo, 40% on S"], "r²SCAN+rVV10 with spin–orbit coupling": ["0.01: filled", "0.10: filled", "1.16: filled", "1.25: filled", "1.72: empty"]}, "charge_correction_eV": 0.72, "nearest_atoms": ["Au 0.00 0.00 1.97", "Mo 0.00 -1.87 -0.05", "Mo -1.62 0.94 -0.05", "Mo 1.62 0.94 -0.05", "S 0.00 0.00 -1.52", "S -1.57 2.72 1.54", "S 1.57 -2.72 1.54", "S 3.14 0.00 1.54", "S 1.57 2.72 1.54", "S -3.14 0.00 1.54", "S -1.57 -2.72 1.54"], "next_states_found": [{"higher_by_eV": {"HSE06": 0.15}, "net_spin_μB": 0, "structure": "One Au lies 0.44 Å outwards from a site of S, with 3 Mo at 2.74 (×2) and 2.80 Å. Its moments are opposed (a broken-symmetry state), so this isn't a true gap between multiplets."}]}], "run_times": ["r²SCAN+rVV10 single point in our DFT code (48 atoms): 16 s on 4 vCPUs (AMD EPYC).", "r²SCAN+rVV10 rough relaxations of the search, up to eight in turn, in our DFT code, 15 runs (48 atoms): 19 to 2,542 s each on 4 vCPUs (AMD EPYC).", "relaxations with a learned potential, and not DFT (48 atoms): 6 s on one shared H100.", "relaxations with the learned potential PET-MAD, and not DFT (48 atoms): 117 s on 16 vCPUs (AMD EPYC).", "r²SCAN+rVV10 single point in our DFT code, 6 runs (108 atoms): 25 to 96 s each on 16 vCPUs (AMD EPYC).", "r²SCAN+rVV10 relaxation in our DFT code, 7 runs (108 atoms): 28 to 148 s each on 16 vCPUs (AMD EPYC).", "HSE06 single point in our DFT code (108 atoms): 13 s on one H200.", "HSE06 relaxation in our DFT code, 5 runs (108 atoms): 15 to 23 s each on one H200.", "HSE06 relaxation in our DFT code (108 atoms): 20 s on one H100.", "HSE06 search for a lower electronic state in our DFT code, 4 runs (108 atoms): 29 to 54 s each on one H200.", "r²SCAN+rVV10 search for a lower electronic state in our DFT code, 5 runs (108 atoms): 135 to 849 s each on 16 vCPUs (AMD EPYC, Intel Xeon).", "screened hybrid single point in our DFT code (108 atoms): 22 s on one H200.", "screened hybrid single point with a search for a lower electronic state in our DFT code, 3 runs (108 atoms): 32 to 93 s each on one H200.", "rev-vdW-DF2 single point in our DFT code (108 atoms): 21 s on 16 vCPUs (AMD EPYC).", "rev-vdW-DF2 relaxation with a search for a lower electronic state in our DFT code, 4 runs (108 atoms): 40 to 239 s each on 16 vCPUs (AMD EPYC).", "r²SCAN+rVV10 spin–orbit single point in our DFT code (108 atoms): 10 s on one H200.", "r²SCAN+rVV10 spin–orbit single point with a search for a lower electronic state in our DFT code, 2 runs (108 atoms): 18 to 34 s each on one H200.", "screened hybrid single point with a search for a lower electronic state in our DFT code (108 atoms): 82 s on one H100.", "r²SCAN+rVV10 spin–orbit single point with a search for a lower electronic state in our DFT code, 2 runs (108 atoms): 32 to 38 s each on one H100."]}